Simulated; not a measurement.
{"formula": "Ti4CoNiP2", "space_group": "Pm", "property": "orbital make-up of the electronic states", "method": {"name": "r²SCAN, with Löwdin's projections of the states", "program": "our DFT code", "known_error": "In our tests on 61 crystals, our DFT code and VASP agreed within 0.05 eV on a centre and 1 point on a share nine times in ten, but another choice of orbitals often changes a share by 10 to 60% of itself, and typically moves a centre by 0.1 eV, or by 0.3 for an early metal's d and 0.7 for a metal's p."}, "notes": ["Our DFT code projects the states on free atoms' orbitals, made orthogonal by Löwdin's method, and our own script averages over energy, so counts and shares are approximate.", "A shell's centre is the mean energy of the middle 80% of its filled states, over all its element's atoms, and its marks are the means around their 10% and 90% points. Its count includes its share of the bonds, so a formally empty shell has one too.", "Energies are from the Fermi level, and states are counted down to −12 eV, or −17 for Ti 3d and P 3p. A shell may have gaps between its marks, so its centre is a mean and needn't be a level. Weight in a distant band can pull a mark far out, and the centre too.", "Densities of states are of both spins, and are converged to about 5%, except beside narrow peaks and in dips. Those at the Fermi level are averaged over about 0.1 eV, so beside a steep edge they take in its tail.", "The rest of the states lies in shells that aren't named, such as most elements' outer s, or in no orbital, as between the atoms. Most metals' empty p shells aren't projected on, so their neighbours' counts and shares take in part of that weight.", "The remaining notes are on the crystal's structure and ground state.", "r²SCAN puts the magnetic metals Cr, Fe and Co too low in energy beside many of their compounds, so one that has been made can seem unstable, most of all where that element is among its competing phases."], "values": {"filled_shells": {"Ti 3d": {"electrons_per_atom": 3.0, "centre_eV": -1.92, "lower_mark_eV": -5.2, "upper_mark_eV": -0.3}, "Co 3d": {"electrons_per_atom": 7.9, "centre_eV": -2.07, "lower_mark_eV": -3.8, "upper_mark_eV": -0.8}, "Ni 3d": {"electrons_per_atom": 8.8, "centre_eV": -2.6, "lower_mark_eV": -4.1, "upper_mark_eV": -1.3}, "P 3p": {"electrons_per_atom": 3.9, "centre_eV": -4.55, "lower_mark_eV": -6.3, "upper_mark_eV": -1.4}}, "states_at_the_fermi_level_per_eV_per_atom": 0.61, "mean_states_per_eV_per_atom_in_ranges_from_the_fermi_level": {"−1.5 to 0 eV": 0.88, "−0.3 to 0 eV": 0.68, "0 to 0.3 eV": 0.62, "0 to 1.5 eV": 0.71}, "shares_at_the_fermi_level_percent": {"Ti 3d": 69, "Co 3d": 11, "Ni 3d": 7, "P 3p": 3, "the rest": 10}, "states_at_the_fermi_level_per_eV_per_atom_of_its_element": {"Ti 3d": 0.84, "Co 3d": 0.56, "Ni 3d": 0.34, "P 3p": 0.083}}, "structure": {"cell": {"a": 4.885, "b": 3.462, "c": 6.945, "beta": 109.65}, "sites": [["Ti", "1a", 0, 0, 0], ["Ti", "1a", 0.4865, 0, 0.5006], ["Ti", "1b", 0.0653, 0.5, 0.6537], ["Ti", "1b", 0.5496, 0.5, 0.1379], ["Co", "1a", 0.4108, 0, 0.8738], ["Ni", "1b", 0.1365, 0.5, 0.2819], ["P", "1a", 0.9105, 0, 0.3656], ["P", "1b", 0.6387, 0.5, 0.7833]], "relaxed_in": "r²SCAN", "starting_structure": "a calculated one from the Open Quantum Materials Database"}, "ground_state": {"method": "r²SCAN", "program": "our DFT code", "energy_above_hull_meV_per_atom": 73, "magnetic_order": "none"}, "notes_on_the_results": {"notes": ["Within 1.5 eV of the Fermi level the density of states, per eV and atom and averaged over about 0.1 eV, is highest (1.27) at the lower end of that range. Within 1.5 eV of the Fermi level it is lowest (0.61) at +1.20 eV."]}, "run_times": {"this_property": ["Our DFT code, r²SCAN single point with density of states (8 atoms, 480 k-points, 2,660-point k-mesh for the density of states): 61 s on 16 vCPUs (AMD EPYC)."]}}